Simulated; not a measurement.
{"film": "ScSi", "face": "ScSi(010)", "precursor": "ScCp2Cl", "co_reactants": ["Si2H6"], "abbreviations": {"CpH": "cyclopentadiene, C5H6", "Cp": "cyclopentadienyl, C5H5"}, "about": "A calculated cycle of thermal atomic layer deposition (ALD), in growth on one face of the film itself, so it says nothing of nucleation on another material. Its values are calculated, and use a measurement only where they say so. The precursor and the process may never have been tried, and volatility wasn't calculated. * marks an adsorbed species, (g) a gas and (s) a solid. Formulas show which atoms are joined, and no multiple bonds.", "caveat": "In rev-vdW-DF2's tests of this slab with Cl, CO and an adatom, a finer k-mesh than the energies' moved an energy of adsorption by up to 0.01 eV (0.6%), a wider cell (where the site was the same) by 0.007 eV (0.3%), and more held layers by 0.02 eV (1.1%), where the percentages are of those energies' mean size. Its low work function can bring the program's warning of density in the vacuum, but 7.5 Å more vacuum moved the energies of HN(CH₃)₂, CH₃ and Br by at most 0.001 eV (0.1% of their binding).", "series": ["Thermal ALD on ScSi(010) with Si2H6, in which the metal's precursor changes", "Thermal ALD on ScSi(010) from ScCp2Cl, in which the co-reactant changes", "Thermal ALD from ScCp2Cl and Si2H6, in which the film or its face changes"], "conditions": "ScCp2Cl at 10 Pa for 2 s, then Si2H6 at 100 Pa for 10 s, each followed by 5 s in vacuum. Single ScCp2Cl units are in equilibrium with larger molecules, which are taken to land as such units with no barrier.", "method": {"slab": "The slab was cut from the crystal at rev-vdW-DF2's lattice (a = 3.975, b = 9.870, c = 3.658 Å), and is 7.6 Å thick, with its lowest 50% of atoms held and Sc and Si outermost. In rev-vdW-DF2 it had the lowest surface energy of 26 endings of 9 low-index faces that aren't polar, each in its smallest cell, at chemical potentials midway between those of the film's equilibria with its two neighbouring solids.", "dft": "Plane-wave PAW DFT in our DFT code. Each adsorbed fragment and each step was calculated alone on a slab about 11 to 14 Å wide. Learned potentials proposed poses and paths, and rev-vdW-DF2 gave the structures and the adsorbates' harmonic vibrations. r²SCAN+rVV10, optB88-vdW and RPBE are single points on those. optB88-vdW is close kin to rev-vdW-DF2, so their agreement shows little. RPBE has no dispersion, and can leave a molecule unbound on those structures, which acts as a false barrier to its landing, so its kinetics means little for bulky precursors.", "network": "The steps were listed by rule: the loss of each ligand, the scissions of small fragments, chosen transfers of H and of ligands, and the ways to volatile products. A step outside that list may be faster. A metal complex or silane that any of our cycles doses is taken only in the pose in which it lands, even where a step makes it on the face. Some have a form that is lower by 0.2 to about 2 eV, so such a step can be far too slow. A larger ligand breaks down only by the one or two routes that a rough search with the learned potential PET-MAD found easiest, and takes H in one order. That choice matters: for one Ru precursor, adding other cycles' carbon fragments cut the growth 7 to 600 times, and the precursor's own deposition thousands of times.", "rates": "Harmonic transition-state theory, on the adsorbates' own modes less a saddle's lowest, with those under 50 cm⁻¹ raised to that, and ideal gases with their full entropy. There's no tunnelling, and equivalent paths count once. Diffusion and a molecule's landing in its adsorbed state are assumed to have no barrier. An atom joins or leaves a solid, with no barrier, as a bare adatom. On a flat face a lone one usually lies well above the solid, so the last ligand may leave more easily at a real step or island. A metal atom can also do so with one of the face's O, as at a kink, and in a further run with one halogen. Either can give etching, which may or may not be real. Where DFT's layers of a compound film's own elements, or of Al or Zn, gather into islands, atoms also pass straight between those and the solids, which can speed etching as well as growth, though a step's values are a lone adatom's. Other atoms first have to leave theirs.", "simulation": "Our own mean-field rate equations, with 15 sites a nm² and nothing fitted to measurements, ran from the clean face for up to 100 cycles. Residues can go on building up for thousands, so even a growth that isn't marked as still changing may later fall, or stop. By-products never return, one with a metal, Si or B but no C or H leaves no faster than its vapour pressure in that functional allows (where it isn't also a reactant, and the calculated solids and 100 Pa of O2 can make it up; RPBE's is often many powers of ten above the others', and can give false etching), and the face keeps its structure. In a cycle, residues stay on top and block the face, and a solid that their chemical potentials favour is only noted. The precursor was also run by itself, on the steps that all its cycles on this face share, and once more with its metal's carbides, nitrides, oxides and phosphides free to grow and one atomic layer of the film within reach. Any carbon of its own can also become graphite, with no barrier, in a third such run, and in no other. In those three its own O, and its N except on a nitride, are crowded as its other fragments are. No other solid has a surface of its own, so the model can miss the growth of an oxide that ends a real window. The cycles ended sooner only where they repeated exactly, or were very slow to integrate. Any others are marked as still changing if their deposit varied by over 5% plus 0.005 atoms a nm² in the last 30, unless they swing. A swing's mean can depend on the time steps. The metal and each calculated compound of the film's two elements can grow, with no barrier to nucleation or to mixing, though a bare metal atom reaches a compound only through its pure solid, and one atomic layer of the earlier film can react in each cycle, or in the whole of a reactant's run by itself. Many windows rest on that depth. Si or B that nothing takes up stays adsorbed, so its dose limits itself by assumption. Bare foreign adatoms that are under 1e-20 a site name no solid, unless the face also holds islands of them, or bare carbon chains.", "crowding": "A fragment's binding weakens as in DFT's layers of it, or of one with the same two or more atoms other than H, and steeply beyond the densest, which a small cell can make too sharp for a large ligand. Any other, and NH3, is raised by the layer's spreading pressure times its van der Waals footprint, and if it's volatile by at most its binding. Any attraction in DFT's layers is left out, unless single atoms gather into islands. A gas with a calculated vapour pressure counts as volatile above 1e-4 Pa, a sharp switch that can itself start or stop the growth. Only this cycle's own layers lend their curves, so another cycle on this face may crowd the same fragment differently. A molecule that may lie on top of the layer takes almost no room, so one that evaporates slowly can pile up past a layer. A metal complex's saddle is raised as its reactants are, and any other by the mean of its two sides. There are no hydrogen bonds between unlike species, so NH3 and H2O are hindered too much. In 5678 of our rev-vdW-DF2 calculations of a fragment or a saddle in a layer of another, made after this rule was chosen, the mean rise was 0.52 eV, and 0.80 eV by this rule, whose mean error was 0.50 eV (77% of the rises' mean size). 40% of those layers were of O, CO, Cl or F, and 75% on pure metals. A full layer can jam, since a step's products need their whole size in it, which can give a false lack of growth. Growth can be very sensitive to those sizes: making one residue 7% smaller cut one cycle's a hundredfold, and giving fragments that differ only in H their own sizes, in place of one, moved some onsets by over 200 K, in several functionals alike. The model also assumes that H crowds only H, that bare metal atoms crowd only each other, that a co-reactant's own O, N, halogen, Si, B, Al or Zn species crowd only each other (but for O beside a halide or oxide precursor), and that all the rest crowd each other. In DFT's layers those groups do crowd each other. The assumption stands in for a real layer's defects and for reactions on top of it, so the groups' amounts can add up to more than a real face holds. One further run has a single group. Where a layer was calculated in two cells, and its lone fragment binds more strongly in the wider one than in the narrower, that gain is left out, as is any smaller repulsion."}, "checks_against_measurements": ["This model missed our pass mark against published processes (70% of each outcome right, and temperatures within 50 K, better than guessing their median and 75% in order). So did an earlier version, whose cases guided its changes. It ran at its own doses, on flat faces, and is fitted to no case, but wasn't built blind to any. Growth counted, self-limited or not, at any temperature that the paper tried, unless one foreign solid stayed favoured. The figures are rev-vdW-DF2's. Its new cases are too few for a pass. Of 6 processes that grew the metal, it grew it in 3, but all of those are just old cases with one more dose. In 6 that grew an oxide or a nitride, it grew no metal, but nothing else either. For 7 precursors, its temperatures of decomposition were a mean 219 K from the published ones (42% of the absolute temperature; +162 K with its sign), or 120 K (23%; +40 K) if their carbon can become graphite, against 85 K for guessing their median. Many of the published ones are only upper bounds, and one is disputed. On the old cases, which are no test of the changes, it grew the metal in 19 of the 24 that did (RPBE in 4, and rev-vdW-DF2 in 2 if every adsorbate crowds every other), and wrongly in 3 of the 11 that didn't. It was off by 78 K (16%; +58 K) in 18 lowest reported temperatures of growth, against 47 K for guessing, and by 267 K (50%; +255 K) in 8 of decomposition, or 126 K (24%; +37 K) with graphite, against 86 K. Temperatures outside 50 to 650 °C count as those ends, and without graphite 9 of the 15 precursors didn't decompose below 650 °C. Most of the processes that grew the metal burn the ligands of Ru, Rh or Ir, and none confirms the model's growth from a chloride, or of a silicide or an aluminide.", "The model also missed our pass mark on published processes for Co, Cu, Ni, Pt, W and four nitrides, with no silicide or aluminide among them. They were listed beforehand, but the model was then changed after runs on closely related cycles, and a few weren't calculated. In rev-vdW-DF2 it grew the metal in 13 of 15 that did (7 if every adsorbate crowds every other, and 4 in RPBE), though two of those were only a Cu precursor's own decomposition. The count stayed at 13 until more of nitrogen's steps were added, which made it 14, but that came after these results had been seen, so the gain is no test. It grew the metal in just 2 of 12 more that had been set aside as poorer tests. It grew a conducting nitride in 2 of 10 that did, and only from 450 °C. Of 28 that gave an oxide, another nitride or nothing, it wrongly grew the conductor in 11 (4 with that crowding), and nothing in 14. With O₂ or O₃ as the only co-reactant, all 12 processes of Co, Cu, Ni and W really gave oxides, but it gave the metal in 7. It was off by a mean 122 K (23% of the absolute temperature; +89 K with its sign) in 11 lowest reported temperatures of growth, most of all on the nitrides, against 79 K for guessing their median. In 11 temperatures of decomposition, many only bounds and none on Cu or Ni, it was off by 264 K (51%; +264 K), or 135 K (26%; +84 K) with graphite, against 66 K. Those figures count as 650 °C the 2 that didn't grow below that, and the 7 that didn't decompose (1 with graphite).", "Against the tabulated enthalpies of 26 whole reactions of 12 precursors (halides, carbonyls and RuO₄), for each molecule of precursor, the mean absolute error was 1.57 eV (47% of the mean size) in rev-vdW-DF2, 1.59 (47%) in r²SCAN+rVV10, 1.94 (57%) in optB88-vdW and 1.76 (52%) in RPBE. Every one was too far uphill in every method, so the methods' spread doesn't show this error. VASP repeated three of them in all but RPBE, and was a further 0.05 to 0.36 eV uphill (2% to 13% of the error). In rev-vdW-DF2, 93 differences between them of over 0.3 eV (5.1 on average) were 15% off, and 95% had the right sign. So rev-vdW-DF2 missed our pass mark (0.5 eV and 15%). For 3 that burn two precursors' ligands, the mean absolute error was 5.53 eV (8.9% of the mean size) in rev-vdW-DF2, 4.46 (7.1%) in r²SCAN+rVV10, 5.67 (9.1%) in optB88-vdW and 4.88 (7.8%) in RPBE. So rev-vdW-DF2 missed our pass mark (the same).", "Against 15 barriers of small molecules on Ru, Rh, Ir and NiAl, derived from measurements (three are those of functionals that match molecular beams, one of them RPBE), the mean absolute error was 0.41 eV (46% of the mean size) in rev-vdW-DF2, 0.50 (55%) in r²SCAN+rVV10, 0.35 (39%) in optB88-vdW and 0.16 (18%) in RPBE. On average rev-vdW-DF2 put the 7 from the gas 0.56 eV (77%) too low, the 5 splittings on the surface 0.29 eV (31%) too low and the 3 recombinations 0.28 eV (22%) too high. In rev-vdW-DF2, 29 differences between them of over 0.2 eV (0.87 on average) were 58% off, and 86% had the right sign. So rev-vdW-DF2 missed our pass mark (0.2 eV and 25%, with differences under 50% off and 85% right in sign). RPBE met it. Trends between faces are barely tested. No measured case had a halogen, a precursor or a large ligand, or was on Mo or a silicide.", "Against 9 binding energies of H, O and small molecules on Ru, Rh and Ir, derived from measurements, the mean absolute error was 0.33 eV (29% of the mean size) in rev-vdW-DF2, 0.49 (43%) in r²SCAN+rVV10, 0.33 (29%) in optB88-vdW and 0.29 (25%) in RPBE. In rev-vdW-DF2, all of them were too strong. RPBE's error is mostly that of NH₃ and two alkanes, which it binds too weakly or not at all. In rev-vdW-DF2, 7 differences between them of over 0.2 eV (0.61 on average) were 25% off, and 100% had the right sign. So rev-vdW-DF2 missed our pass mark (0.2 eV and 25%, with differences under 50% off and 85% right in sign). Trends between faces are barely tested. No measured case had a halogen, a precursor or a large ligand, or was on Mo or a compound."], "this_network": {"fragments": 72, "steps": {"with a saddle": 85, "with no saddle on their lowest proposed path": 7, "with an estimated top": 5, "dropped, since a fragment of theirs falls apart by itself": 4, "left out for want of a value": 3}, "layers": 13, "left_out": ["ScCp2Cl* + H* → ScCp2* + HCl*", "SiCl* + H* → HCl* + Si*", "SiHCl* → SiCl* + H*"]}, "how_steps_are_given": "Each functional's list is the reaction energy and the barrier (electronic, in eV), and log10 of the rate constant per second at 200, 300 and 400 °C. All are for the bare face, and count from reactants that lie apart, so crowding changes them. A rate is the constant times each reactant's coverage, and a landing's is for one site at its dose's pressure. The bonds and the prefactor are rev-vdW-DF2's, and the prefactor goes with the electronic barrier at 300 °C. The lists of fastest steps rank only scissions, chosen transfers and desorption, and not additions or most other reverse steps, which may be faster.", "cycle": {"simulation": "rev-vdW-DF2's at 400 °C", "outcome": "no growth of ScSi, with solid SiC favoured", "route": "A closed route for one unit of film, which doesn't run at any useful rate. It's pieced together from the commonest steps in any of that simulation's cycles, with a preference for taking up a co-reactant and for ordinary by-products.", "net": {"reaction": "ScCp2Cl(g) + 1/2 Si2H6(g) → ScSi(s) + 2 CpH(g) + HCl(g)", "electronic energy, and free energy at 200, 300 and 400 °C with each gas at 1 bar, in eV": {"rev-vdW-DF2": [2.36, 1.45, 1.25, 1.06], "r²SCAN+rVV10": [2.66, 1.75, 1.55, 1.36], "optB88-vdW": [2.58, 1.67, 1.47, 1.28], "RPBE": [2.17, 1.26, 1.07, 0.88]}, "agreement": "The functionals agree on the sign at 300 °C, where they differ by up to 0.48 eV, or 36% of its mean size.", "by_other_methods": {"about": "Enthalpy at 298 K, partly from measurement. The gases and the solid's free atoms are in each method, in Gaussians, with rev-vdW-DF2's vibrations. The atoms condense by their elements' measured enthalpies of sublimation (CRC Handbook, 2000), and a compound forms from its elements in rev-vdW-DF2. It has no spin–orbit coupling, whose lowering of a heavy atom would put deposition further downhill. No rate or simulation uses it. Against the tabulated enthalpies of 12 reductions of gaseous halides and oxides by H₂, the mean absolute error was 0.46 eV (20% of the mean size) in ωB97M-V, 0.55 (23%) in ωB97M(2) and 0.35 (15%) in CCSD(T). So ωB97M-V missed our pass mark (0.5 eV and 15%). On the 26 reactions by which the slabs' methods were checked, the mean absolute error was 0.72 eV (21% of the mean size) in ωB97M-V, 0.85 (25%) in ωB97M(2) and 0.32 (9.4%) in CCSD(T). On the 3 that burn ligands, the mean absolute error was 1.68 eV (2.7% of the mean size) in ωB97M-V, 1.68 (2.7%) in ωB97M(2) and 0.32 (2.1%) in CCSD(T) (on the 1 that gave a value). No scored case had Rh or Ir.", "enthalpy_at_25_°C_eV": {"CCSD(T)": 2.56, "ωB97M-V": 2.37, "ωB97M(2)": 2.48}}}, "doses": [{"dose": "ScCp2Cl", "sum": "ScCp2Cl(g) + Si* → ScSi(s) + 5/4 CpH(g) + 3/4 cyclo[CCCCHCH]* + HCl(g)", "steps": [{"step": "ScCp2Cl(g) → ScCp2Cl*", "rev-vdW-DF2": [-2.46, 0.0, 2.9, 3.7, 3.7], "r²SCAN+rVV10": [-2.55, 0.0, 2.2, 3.5, 3.7], "optB88-vdW": [-2.58, 0.0, 2.3, 3.5, 3.7], "RPBE": [-0.65, 0.0, 3.7, 3.7, 3.2]}, {"step": "ScCp2Cl* → ScCpCl* + (Cp)*", "times": "5/4", "note": "Its top is the highest of several saddles.", "rev-vdW-DF2": [-0.01, 0.37, 9.8, 10.4, 10.9], "r²SCAN+rVV10": [-0.04, 0.37, 9.7, 10.3, 10.8], "optB88-vdW": [-0.04, 0.32, 10.3, 10.8, 11.2], "RPBE": [-0.26, 0.25, 10.9, 11.4, 11.7], "bonds_at_the_saddle": "Sc–C 2.54 Å", "log10_prefactor": 13.6}, {"step": "ScCpCl* → Sc(Cp)* + Cl*", "rev-vdW-DF2": [0.78, 0.86, 3.7, 5.4, 6.5], "r²SCAN+rVV10": [0.78, 0.85, 3.8, 5.4, 6.6], "optB88-vdW": [0.78, 0.85, 3.9, 5.5, 6.6], "RPBE": [0.68, 0.68, 6.1, 7.4, 8.2], "bonds_at_the_saddle": "Sc–Cl 3.87 Å", "log10_prefactor": 13.0}, {"step": "Sc(Cp)* → Sc(cyclo[CCHCHCHCH])* + H*", "rev-vdW-DF2": [-0.16, 0.82, 5.8, 7.0, 7.9], "r²SCAN+rVV10": [-0.2, 0.93, 4.6, 6.1, 7.1], "optB88-vdW": [-0.19, 0.86, 5.4, 6.7, 7.6], "RPBE": [0.0, 0.94, 4.5, 6.0, 7.0], "bonds_at_the_saddle": "C–H 1.70 Å", "log10_prefactor": 14.2}, {"step": "Sc(cyclo[CCHCHCHCH])* → Sc* + cyclo[CCHCHCHCH]*", "note": "Its top is the highest of several saddles.", "rev-vdW-DF2": [1.41, 1.74, -5.9, -2.7, -0.4], "r²SCAN+rVV10": [1.65, 2.02, -8.8, -5.1, -2.4], "optB88-vdW": [1.35, 1.67, -5.1, -2.0, 0.2], "RPBE": [1.32, 1.77, -6.2, -2.9, -0.6], "bonds_at_the_saddle": "Sc–C 3.93 Å", "log10_prefactor": 12.6}, {"step": "ScCpCl* + cyclo[CCHCHCHCH]* → Sc(cyclo[CCHCHCHCH])CpCl*", "times": "1/4", "note": "Its top is the highest of several saddles.", "rev-vdW-DF2": [-0.98, 0.26, 9.8, 10.3, 10.6], "r²SCAN+rVV10": [-1.0, 0.41, 8.2, 8.9, 9.5], "optB88-vdW": [-0.93, 0.25, 9.9, 10.4, 10.7], "RPBE": [-0.63, 0.34, 9.0, 9.6, 10.1], "bonds_at_the_saddle": "Sc–C 3.30 Å", "log10_prefactor": 12.6}, {"step": "cyclo[CCHCHCHCH]* → cyclo[CCCHCHCH]* + H*", "times": "3/4", "rev-vdW-DF2": [0.13, 1.21, 2.5, 4.4, 5.8], "r²SCAN+rVV10": [0.09, 1.25, 2.1, 4.1, 5.5], "optB88-vdW": [0.15, 1.26, 2.0, 4.0, 5.4], "RPBE": [0.4, 1.56, -1.2, 1.3, 3.1], "bonds_at_the_saddle": "C–H 1.82 Å", "log10_prefactor": 15.0}, {"step": "cyclo[CCCHCHCH]* → cyclo[CCCCHCH]* + H*", "times": "3/4", "rev-vdW-DF2": [0.27, 1.38, -0.9, 1.5, 3.1], "r²SCAN+rVV10": [0.25, 1.43, -1.4, 1.0, 2.8], "optB88-vdW": [0.2, 1.38, -0.9, 1.5, 3.1], "RPBE": [0.27, 1.43, -1.4, 1.0, 2.7], "bonds_at_the_saddle": "C–H 1.66 Å", "log10_prefactor": 13.6}, {"step": "Sc(cyclo[CCHCHCHCH])CpCl* + H* → ScCp2Cl*", "times": "1/4", "rev-vdW-DF2": [0.56, 1.2, 0.9, 3.1, 4.6], "r²SCAN+rVV10": [0.61, 1.27, 0.1, 2.4, 4.1], "optB88-vdW": [0.59, 1.25, 0.3, 2.6, 4.3], "RPBE": [0.43, 1.16, 1.3, 3.4, 4.9], "bonds_at_the_saddle": "C–H 1.62 Å", "log10_prefactor": 13.6}, {"step": "(Cp)* + H* → CpH*", "times": "5/4", "rev-vdW-DF2": [0.98, 1.2, 0.1, 2.3, 3.9], "r²SCAN+rVV10": [1.05, 1.3, -1.0, 1.4, 3.1], "optB88-vdW": [1.03, 1.28, -0.8, 1.6, 3.3], "RPBE": [1.17, 1.3, -1.0, 1.5, 3.2], "bonds_at_the_saddle": "C–H 1.38 Å", "log10_prefactor": 12.9}, {"step": "CpH* → CpH(g)", "times": "5/4", "rev-vdW-DF2": [1.43, 1.43, 1.7, 4.3, 6.1], "r²SCAN+rVV10": [1.5, 1.5, 0.9, 3.7, 5.6], "optB88-vdW": [1.49, 1.49, 1.0, 3.8, 5.7], "RPBE": [0.31, 0.31, 13.0, 13.1, 13.1], "log10_prefactor": 16.9}, {"step": "Cl* + H* → HCl(g)", "note": "No minimum was found for HCl*, whose pieces stand for it.", "rev-vdW-DF2": [2.94, 2.94, -15.9, -10.5, -6.7], "r²SCAN+rVV10": [3.12, 3.12, -17.9, -12.1, -8.1], "optB88-vdW": [3.08, 3.08, -17.5, -11.8, -7.8], "RPBE": [2.57, 2.57, -12.0, -7.2, -3.9], "log10_prefactor": 15.3}, {"step": "Sc* → Sc(s)", "reaction_energy_eV": {"rev-vdW-DF2": -1.38, "r²SCAN+rVV10": -1.45, "optB88-vdW": -1.35, "RPBE": -1.39}}, {"step": "Sc(s) + Si* → ScSi(s)", "reaction_energy_eV": {"rev-vdW-DF2": -1.31, "r²SCAN+rVV10": -1.31, "optB88-vdW": -1.24, "RPBE": -1.1}}]}, {"dose": "Si2H6", "sum": "3/4 cyclo[CCCCHCH]* + 1/2 Si2H6(g) → 3/4 CpH(g) + Si*", "steps": [{"step": "Si2H6(g) → Si2H6*", "times": "1/2", "rev-vdW-DF2": [-1.84, 0.0, 5.0, 5.0, 4.9], "r²SCAN+rVV10": [-1.93, 0.0, 5.0, 5.0, 4.9], "optB88-vdW": [-1.88, 0.0, 5.0, 5.0, 4.9], "RPBE": [-0.96, 0.0, 5.0, 5.0, 4.9]}, {"step": "Si2H6* → SiH3SiH2* + H*", "times": "1/2", "rev-vdW-DF2": [-0.35, 0.22, 11.2, 11.5, 11.8], "r²SCAN+rVV10": [-0.36, 0.27, 10.7, 11.1, 11.4], "optB88-vdW": [-0.38, 0.26, 10.7, 11.1, 11.5], "RPBE": [-0.38, 0.26, 10.7, 11.1, 11.4], "bonds_at_the_saddle": "Si–H 2.04 Å", "log10_prefactor": 13.5}, {"step": "SiH3SiH2* → SiH2* + SiH3*", "times": "1/2", "rev-vdW-DF2": [-0.04, 0.67, 6.1, 7.1, 7.9], "r²SCAN+rVV10": [-0.05, 0.7, 5.7, 6.9, 7.7], "optB88-vdW": [0.02, 0.8, 4.6, 6.0, 6.9], "RPBE": [-0.07, 0.84, 4.2, 5.6, 6.6], "bonds_at_the_saddle": "Si–Si 2.65 Å", "log10_prefactor": 13.0}, {"step": "SiH3* → SiH2* + H*", "times": "1/2", "rev-vdW-DF2": [-0.17, 0.23, 10.7, 10.9, 11.1], "r²SCAN+rVV10": [-0.18, 0.24, 10.5, 10.8, 11.0], "optB88-vdW": [-0.1, 0.31, 9.8, 10.2, 10.5], "RPBE": [-0.03, 0.41, 8.7, 9.3, 9.7], "bonds_at_the_saddle": "Si–H 1.97 Å", "log10_prefactor": 12.9}, {"step": "SiH2* → SiH* + H*", "rev-vdW-DF2": [-0.46, 0.2, 11.2, 11.6, 11.8], "r²SCAN+rVV10": [0.22, 11.0, 11.4, 11.7], "optB88-vdW": [-0.5, 0.22, 11.1, 11.5, 11.7], "RPBE": [-0.5, 0.22, 11.0, 11.4, 11.7], "bonds_at_the_saddle": "Si–H 2.05 Å", "log10_prefactor": 13.3}, {"step": "SiH* → Si* + H*", "rev-vdW-DF2": [-0.17, 0.4, 9.0, 9.7, 10.2], "r²SCAN+rVV10": [-0.24, 0.42, 8.8, 9.5, 10.1], "optB88-vdW": [-0.21, 0.41, 8.9, 9.6, 10.1], "RPBE": [-0.25, 0.41, 8.9, 9.6, 10.2], "bonds_at_the_saddle": "Si–H 2.40 Å", "log10_prefactor": 13.2}, {"step": "cyclo[CCCCHCH]* + H* → cyclo[CCCHCHCH]*", "times": "3/4", "rev-vdW-DF2": [-0.27, 1.11, 0.7, 2.8, 4.3], "r²SCAN+rVV10": [-0.25, 1.17, 0.1, 2.3, 3.8], "optB88-vdW": [-0.2, 1.18, 0.0, 2.2, 3.7], "RPBE": [-0.27, 1.17, 0.2, 2.3, 3.9], "bonds_at_the_saddle": "C–H 1.66 Å", "log10_prefactor": 12.6}, {"step": "cyclo[CCCHCHCH]* + H* → cyclo[CCHCHCHCH]*", "times": "3/4", "rev-vdW-DF2": [-0.13, 1.08, 1.9, 3.9, 5.3], "r²SCAN+rVV10": [-0.09, 1.16, 1.1, 3.2, 4.7], "optB88-vdW": [-0.15, 1.11, 1.6, 3.7, 5.1], "RPBE": [-0.4, 1.15, 1.1, 3.2, 4.7], "bonds_at_the_saddle": "C–H 1.82 Å", "log10_prefactor": 13.4}, {"step": "ScCp2Cl* → ScCpCl* + (Cp)*", "times": "3/4", "values": "as above"}, {"step": "ScCpCl* + cyclo[CCHCHCHCH]* → Sc(cyclo[CCHCHCHCH])CpCl*", "times": "3/4", "values": "as above"}, {"step": "Sc(cyclo[CCHCHCHCH])CpCl* + H* → ScCp2Cl*", "times": "3/4", "values": "as above"}, {"step": "(Cp)* + H* → CpH*", "times": "3/4", "values": "as above"}, {"step": "CpH* → CpH(g)", "times": "3/4", "values": "as above"}]}]}, "competing_reactions": {"fastest_steps_of_each_reactant_and_ligand": {"ScCp2Cl*": [{"step": "ScCp2Cl* → ScCpCl* + (Cp)*", "values": "as above"}, {"step": "ScCp2Cl* → ScCp2* + Cl*", "rev-vdW-DF2": [-0.1, 0.27, 9.8, 10.3, 10.6], "r²SCAN+rVV10": [-0.07, 0.3, 9.6, 10.1, 10.5], "optB88-vdW": [-0.07, 0.26, 9.9, 10.4, 10.7], "RPBE": [-0.18, 0.2, 10.6, 11.0, 11.2], "bonds_at_the_saddle": "Sc–Cl 3.53 Å", "log10_prefactor": 12.7}, {"step": "ScCp2Cl* → Sc(cyclo[CCHCHCHCH])CpCl* + H*", "rev-vdW-DF2": [-0.56, 0.63, 7.9, 8.8, 9.5], "r²SCAN+rVV10": [-0.61, 0.66, 7.6, 8.6, 9.3], "optB88-vdW": [-0.59, 0.66, 7.7, 8.6, 9.3], "RPBE": [-0.43, 0.74, 6.8, 7.9, 8.7], "bonds_at_the_saddle": "C–H 1.62 Å", "log10_prefactor": 14.4}, {"step": "ScCp2Cl* → ScCp2Cl(g)", "rev-vdW-DF2": [2.46, 2.46, -7.5, -3.0, 0.1], "r²SCAN+rVV10": [2.55, 2.55, -8.5, -3.8, -0.6], "optB88-vdW": [2.58, 2.58, -8.8, -4.0, -0.8], "RPBE": [0.65, 0.65, 11.7, 12.9, 13.1], "log10_prefactor": 18.6}], "Si2H6*": [{"step": "Si2H6* → SiH3SiH2* + H*", "values": "as above"}, {"step": "Si2H6* → 2 SiH3*", "rev-vdW-DF2": [-0.21, 8.1, 9.0, 9.7], "r²SCAN+rVV10": [-0.23, 0.62, 7.0, 8.1, 8.9], "optB88-vdW": [-0.27, 8.1, 9.1, 9.7], "RPBE": [-0.43, 0.45, 8.8, 9.7, 10.2], "bonds_at_the_saddle": "Si–Si 3.72 Å", "log10_prefactor": 13.6}, {"step": "Si2H6* → Si2H6(g)", "rev-vdW-DF2": [1.84, 1.84, -2.3, 1.1, 3.5], "r²SCAN+rVV10": [1.93, 1.93, -3.2, 0.4, 2.9], "optB88-vdW": [1.88, 1.88, -2.7, 0.8, 3.2], "RPBE": [0.96, 0.96, 7.0, 8.8, 10.1], "log10_prefactor": 17.3}], "(Cp)*": [{"step": "(Cp)* → cyclo[CCHCHCHCH]* + H*", "rev-vdW-DF2": [0.44, 1.57, -2.5, 0.2, 2.0], "r²SCAN+rVV10": [0.42, 1.66, -3.5, -0.7, 1.3], "optB88-vdW": [0.38, 1.62, -3.1, -0.3, 1.6], "RPBE": [0.47, 1.72, -4.1, -1.2, 0.8], "bonds_at_the_saddle": "C–H 1.59 Å", "log10_prefactor": 13.9}]}, "the_precursor_alone": {"about": "One dose and purge of the precursor on the clean face at 400 °C, in rev-vdW-DF2's simulation.", "gases_given_off_less_taken_up_per_nm2": {"H2(g)": 3.8, "ScCp2Cl(g)": -1.4}, "left_on_each_nm2": {"cyclo[CCCCHCH]*": 2.3, "ScCl3*": 0.47, "Sc(cyclo[CCHCHCHCH])*": 0.21, "C2*": 0.098, "CHCC*": 0.093, "Sc(cyclo[CCHCHCHCH])(Cp)*": 0.092}, "one_of_its_routes": "ScCp2Cl(g) → 2/3 Sc(cyclo[CCHCHCHCH])* + 1/3 ScCl3* + 4/3 cyclo[CCCCHCH]* + 7/3 H2(g)", "steps": [{"step": "ScCp2Cl(g) → ScCp2Cl*", "values": "as above"}, {"step": "ScCp2Cl* → Sc(cyclo[CCHCHCHCH])CpCl* + H*", "times": "4/3", "values": "as above"}, {"step": "Sc(cyclo[CCHCHCHCH])CpCl* → ScCpCl* + cyclo[CCHCHCHCH]*", "times": "4/3", "note": "Its top is the highest of several saddles.", "rev-vdW-DF2": [0.98, 1.24, 0.2, 2.5, 4.1], "r²SCAN+rVV10": [1.0, 1.41, -1.6, 1.0, 2.8], "optB88-vdW": [0.93, 1.18, 0.8, 3.0, 4.5], "RPBE": [0.63, 0.96, 3.2, 4.9, 6.2], "bonds_at_the_saddle": "Sc–C 3.30 Å", "log10_prefactor": 13.4}, {"step": "ScCpCl* → Sc(Cp)* + Cl*", "times": "2/3", "values": "as above"}, {"step": "ScCpCl* → ScCl* + (Cp)*", "times": "1/3", "rev-vdW-DF2": [1.01, 1.55, -2.9, 0.0, 2.1], "r²SCAN+rVV10": [1.08, 1.61, -3.5, -0.5, 1.6], "optB88-vdW": [0.98, 1.49, -2.2, 0.6, 2.6], "RPBE": [0.96, 1.52, -2.5, 0.3, 2.3], "bonds_at_the_saddle": "Sc–C 3.55 Å", "log10_prefactor": 13.7}, {"step": "ScCpCl* + (Cp)* → ScCp2Cl*", "times": "1/3", "note": "Its top is the highest of several saddles.", "rev-vdW-DF2": [0.01, 0.38, 8.7, 9.4, 9.8], "r²SCAN+rVV10": [0.04, 0.41, 8.3, 9.1, 9.6], "optB88-vdW": [0.04, 0.35, 9.0, 9.6, 10.1], "RPBE": [0.26, 7.2, 8.2, 8.8], "bonds_at_the_saddle": "Sc–C 2.54 Å", "log10_prefactor": 12.7}, {"step": "Sc(Cp)* → Sc(cyclo[CCHCHCHCH])* + H*", "times": "2/3", "values": "as above"}, {"step": "cyclo[CCHCHCHCH]* → cyclo[CCCHCHCH]* + H*", "times": "4/3", "values": "as above"}, {"step": "cyclo[CCCHCHCH]* → cyclo[CCCCHCH]* + H*", "times": "4/3", "values": "as above"}, {"step": "ScCl* + Cl* → ScCl2*", "times": "1/3", "note": "Its lowest proposed path had no saddle. Any further barrier is the height of a pose on that path over the lowest one.", "rev-vdW-DF2": [-0.8, 0.13, 11.8, 12.1, 12.4], "r²SCAN+rVV10": [-0.85, 0.13, 11.8, 12.1, 12.3], "optB88-vdW": [-0.8, 0.13, 11.8, 12.1, 12.4], "RPBE": [-0.77, 0.16, 11.4, 11.8, 12.1], "log10_prefactor": 13.3}, {"step": "ScCl2* + Cl* → ScCl3*", "times": "1/3", "rev-vdW-DF2": [-0.64, 0.15, 10.7, 10.9, 11.1], "r²SCAN+rVV10": [-0.55, 0.2, 10.1, 10.5, 10.8], "optB88-vdW": [-0.62, 0.14, 10.8, 11.0, 11.2], "RPBE": [-0.51, 0.22, 9.9, 10.3, 10.6], "bonds_at_the_saddle": "Sc–Cl 3.71 Å", "log10_prefactor": 12.2}, {"step": "2 H* → H2*", "times": "7/3", "rev-vdW-DF2": [0.55, 1.13, 2.1, 4.2, 5.7], "r²SCAN+rVV10": [0.62, 1.21, 1.3, 3.5, 5.1], "optB88-vdW": [0.6, 1.19, 1.5, 3.7, 5.2], "RPBE": [0.55, 1.19, 1.5, 3.7, 5.2], "bonds_at_the_saddle": "H–H 1.36 Å", "log10_prefactor": 14.1}, {"step": "H2* → H2(g)", "times": "7/3", "rev-vdW-DF2": [0.22, 0.22, 11.9, 12.1, 12.3], "r²SCAN+rVV10": [0.24, 0.24, 11.7, 11.9, 12.1], "optB88-vdW": [0.22, 0.22, 11.8, 12.1, 12.2], "RPBE": [0.05, 0.05, 13.0, 13.1, 13.1], "log10_prefactor": 14.0}]}, "by_thermodynamics": {"about": "Each reactant's most favourable overall reaction by itself or with the film, whatever its rate, among the calculated solids and this network's gases, by rev-vdW-DF2's free energy at 300 °C.", "ScCp2Cl": {"reaction": "13/3 ScSi(s) + ScCp2Cl(g) → 1/3 ScCl3(s) + 5 ScH2(s) + 13/3 SiC(s) + 17/3 C(s)", "electronic energy, and free energy at 200, 300 and 400 °C with each gas at 1 bar, in eV": {"rev-vdW-DF2": [-5.73, -4.86, -4.49, -4.12], "r²SCAN+rVV10": [-6.31, -5.44, -5.07, -4.7], "optB88-vdW": [-6.46, -5.58, -5.22, -4.85], "RPBE": [-1.41, -0.53, -0.17, 0.2]}, "agreement": "The functionals agree on the sign at 300 °C, where they differ by up to 5.05 eV, or 135% of its mean size."}, "Si2H6": {"reaction": "Si2H6(g) → 2 Si(s) + 3 H2(g)", "electronic energy, and free energy at 200, 300 and 400 °C with each gas at 1 bar, in eV": {"rev-vdW-DF2": [-0.58, -1.56, -1.74, -1.92], "r²SCAN+rVV10": [-0.48, -1.46, -1.64, -1.82], "optB88-vdW": [-1.49, -1.67, -1.86], "RPBE": [-0.12, -1.1, -1.28, -1.46]}}}, "decomposition_in_the_gas": {"method": "Single points in Gaussian bases in our DFT code, on PBE0-D3(BJ) structures, for the single steps that a search with the learned potential OrbMol-v2 found likeliest. Saddles have transition-state theory's rates, and bonds that break without one a ceiling, from rejoining at every collision. The rates are for 10 Pa of the vapour in 100 Pa of N2, and are forward ones alone, so less is lost where the products rejoin. Surfaces, chains and routes of several steps aren't counted, and can be far faster. Against 5 measured rates of silanes' and aluminium alkyls' eliminations at high pressure, the rates were off by a mean factor of 18.1 in ωB97M-V, 19.8 in PBE0-D3(BJ) and 86.0 in r²SCAN-D4. As free-energy barriers, in ωB97M-V, 8 differences between them of over 0.2 eV (0.68 on average) were 29% off, and 100% had the right sign. So ωB97M-V missed our pass mark (tenfold, with differences under 50% off and 85% right in sign). No transition metal's rate was checked, nor the slowing at low pressure. These rates aren't in the simulation.", "ScCp2Cl": {"fastest_at_400_°C": "ScCp2Cl → ScCpCl + Cp", "log10 of a ceiling on the calculated channels' forward rate per second at 200, 300 and 400 °C": {"ωB97M-V": [-24.9, -15.9, -10.5], "PBE0-D3(BJ)": [-24.1, -15.6, -10.2], "r²SCAN-D4": [-23.8, -15.5, -10.1], "ωB97M(2)": [-27.9, -18.3, -12.4], "CCSD(T)": [-27.6, -18.1, -12.3]}, "notes_on_the_results": {"doubts": ["The splitting of Sc2Cp4Cl2 isn't counted as decomposition. In ωB97M-V, under 0.1% of the formula units in 10 Pa are single ScCp2Cl at 100 °C, and 99.9% at 400 °C. The total lacks their reactions with each other, and the oligomers' own channels."]}}, "Si2H6": {"fastest_at_400_°C": "Si2H6 → SiH4 + SiH2", "doubts": ["Some of these results are doubtful; see the notes after them."], "log10 of the calculated channels' forward rate per second at 200, 300 and 400 °C": {"ωB97M-V": [-7.6, -3.8, -1.2], "PBE0-D3(BJ)": [-9.8, -5.4, -2.5], "r²SCAN-D4": [-9.9, -5.5, -2.6], "ωB97M(2)": [-8.0, -4.1, -1.5], "CCSD(T)": [-8.0, -4.1, -1.5]}, "notes_on_the_results": {"doubts": ["This molecule is one of the check's. At 327 °C and high pressure, ωB97M-V's rate for single molecules is 25 times too fast."]}}}}, "simulated_growth": {"about": "Simulated every 25 °C. Growth is the metal's atoms a nm² in the last cycle, and counts from 0.15. It's unlimited, as in chemical vapour deposition, if it's over 30 or if a dose of the precursor by itself still deposits over a quarter as much after 200 to 1,900 s of it, on the shared steps, which lack any traps or routes that this cycle's add. That deposit may then still be changing, by tenfold or more. What one reactant deposits otherwise is named at about that share, and etching is a net loss of the metal. Such rates assume an endless supply of gas. Self-limited growth needn't be saturated, since the cycle may clear the residues that stop a reactant by itself. A window is where growth is self-limited, the metal's share of the deposit is within 9 at.% of the film's, the precursor doesn't go on depositing with its residues, and no foreign solid is named. One is named only if it's favoured at the end of every dose (in unlimited growth, of the precursor's), among the elements and the incomplete set of compounds, nearly all binary, that were calculated. The face also has to hold over one atom a nm² of each of its foreign elements, even if only in whole ligands, so a solid may be favoured within a window too. Of several, the one that gains most for each of its atoms is named, though another may be more stable. All four functionals put every checked deposition from a halide, a carbonyl or RuO4 too far uphill, by about half of its enthalpy's mean size, so a lack of growth, or etching, may be false even where they agree.", "doubt": "The precursor's carbon has no sink in the model's main runs, so any that stays shuts the face, and limits the growth by assumption. A lack of deposition by the precursor alone, or a window's upper end, is therefore no sign that it's stable. In the other limit, if its carbon can also become graphite with no barrier, which may be too easy, the precursor alone first goes on depositing at 400 °C in rev-vdW-DF2. Only bare C atoms and chains become graphite, so any other fragments can jam the face, and delay that by over 100 K.", "rev-vdW-DF2": {"outcomes": {"50 to 125 °C": "no growth of ScSi", "150 to 650 °C": "no growth of ScSi, with solid SiC favoured"}, "°C": [100, 150, 200, 250, 300, 350, 400], "Sc in a cycle": [0, 0, 0, 0, 0.0053, 0, 0], "Si in a cycle": [0, 0, 0, 0, 0.0053, 0, 0], "Sc from the precursor alone, with no sink for its carbon": [0, 0, 0, 0, 0, 0.021, 0], "Sc from the precursor alone, if its residues can form solids, and its carbon graphite, with no barrier": [0, 0, 0, 0, 0, 0.03, 0.17], "C left in broken ligands by its first dose": [9.2, 9.1, 9.5, 9.7, 9.7, 10, 14], "at_400_°C_where_the_cycles_give_no_growth": {"left_on_each_nm2": {"Si*": 18, "cyclo[CCCCHCH]*": 3.1, "C2*": 0.36, "CHCC*": 0.27}, "most_limiting_step": "CHC* + H* → C2H2*, in the dose and purge of Si2H6. Its barrier on the bare face is 0.78 eV. Made ten times faster both ways, it raises the growth a few cycles later from 1.6e-06 to 1.1e-05, the most of 19 tried that pile up no residue. Over the last 20 of 200 more cycles the mean growth is 3.7e-05 with that haste, and 3.8e-08 without."}}, "r²SCAN+rVV10": {"outcomes": {"50 to 150 °C": "no growth of ScSi", "175 to 650 °C": "no growth of ScSi, with solid SiC favoured"}, "°C": [100, 150, 200, 250, 300, 350, 400], "Sc in a cycle": [0, 0, 0, 0, 0, 0, 0], "Si in a cycle": [0, 0, 0, 0, 0, 0, 0], "Sc from the precursor alone, with no sink for its carbon": [0, 0, 0, 0, 0, 0, 0.012], "Sc from the precursor alone, if its residues can form solids, and its carbon graphite, with no barrier": [0, 0, 0, 0, 0, 0, 0.043], "C left in broken ligands by its first dose": [9.5, 9.1, 9.5, 9.7, 9.7, 10, 13], "at_400_°C_where_the_cycles_give_no_growth": {"left_on_each_nm2": {"Si*": 16, "cyclo[CCCCHCH]*": 3.3, "C2*": 0.17, "CHCC*": 0.16}, "most_limiting_step": "None was found within a few cycles, but making CHC* + H* → C2H2* ten times faster both ways helps later. Over the last 20 of 200 more cycles the mean growth is 6.4e-06 with that haste, and 2.3e-07 without. No other step was followed so long."}}, "optB88-vdW": {"outcomes": {"50 to 150 °C": "no growth of ScSi", "175 to 650 °C": "no growth of ScSi, with solid SiC favoured"}, "°C": [100, 150, 200, 250, 300, 350, 400], "Sc in a cycle": [0, 0, 0, 0, 0, 0, 0], "Si in a cycle": [0, 0, 0, 0, 0, 0, 0], "Sc from the precursor alone, with no sink for its carbon": [0, 0, 0, 0, 0, 0.012, 0], "Sc from the precursor alone, if its residues can form solids, and its carbon graphite, with no barrier": [0, 0, 0, 0, 0, 0.031, 0.11], "still_changing_in_the_last_cycle": "300 °C", "C left in broken ligands by its first dose": [9.4, 9.1, 9.5, 9.7, 9.8, 10, 14], "at_400_°C_where_the_cycles_give_no_growth": {"left_on_each_nm2": {"Si*": 16, "cyclo[CCCCHCH]*": 2.8, "C2*": 0.74, "CHCC*": 0.43}, "most_limiting_step": "CHC* + H* → C2H2*, in the dose and purge of Si2H6. Its barrier on the bare face is 0.82 eV. Made ten times faster both ways, it raises the growth a few cycles later from 1.1e-05 to 8.1e-05, the most of 19 tried that pile up no residue. Over the last 20 of 200 more cycles the mean growth is 9.3e-05 with that haste, and 7.7e-06 without."}}, "RPBE": {"outcomes": {"50 to 150 °C": "no growth of ScSi", "175 to 225 °C": "no growth of ScSi, with solid SiC favoured", "250 °C": "no growth of ScSi, with solid C favoured", "275 to 650 °C": "no growth of ScSi, with solid SiC favoured"}, "°C": [100, 150, 200, 250, 300, 350, 400], "Sc in a cycle": [0, 0, 0, 0, 0, 0, 0], "Si in a cycle": [0, 0, 0, 0, 0, 0, 0], "Sc from the precursor alone, with no sink for its carbon": [0, 0, 0, 0, 0.0061, 0, 0], "Sc from the precursor alone, if its residues can form solids, and its carbon graphite, with no barrier": [0, 0, 0, 0, 0.011, 0.02, 0.017], "C left in broken ligands by its first dose": [2.7, 0.76, 2.5, 2.6, 2.3, 2.1, 1.8], "at_400_°C_where_the_cycles_give_no_growth": {"left_on_each_nm2": {"Si*": 14, "C2*": 1.9, "Cl*": 0.24}, "most_limiting_step": "The face is still slowly filling with C, of which the doses remove less than they bring."}}, "rev-vdW-DF2, if every adsorbate crowds every other": {"50 to 350 °C": "no growth of ScSi", "375 to 400 °C": "no growth of ScSi, with solid SiC favoured", "425 to 650 °C": "no growth of ScSi"}, "rev-vdW-DF2, if a metal atom can join or leave the film with one halogen, as at a kink": {"50 to 125 °C": "no growth of ScSi", "150 to 650 °C": "no growth of ScSi, with solid SiC favoured"}}, "one_simulated_cycle": {"about": "Cycle 100 of rev-vdW-DF2's simulation at 400 °C, on each nm². Only the largest amounts are given.", "doses": [{"dose": "ScCp2Cl", "gases_given_off_less_taken_up": {}, "left_after_its_purge": {"Si*": 18, "cyclo[CCCCHCH]*": 3.1, "C2*": 0.36, "CHCC*": 0.27}, "change_in_solids": {}}, {"dose": "Si2H6", "gases_given_off_less_taken_up": {}, "left_after_its_purge": {"Si*": 18, "cyclo[CCCCHCH]*": 3.1, "C2*": 0.36, "CHCC*": 0.27}, "change_in_solids": {}}]}, "simulated_window_up_to_400_°C": {"rev-vdW-DF2": "none", "r²SCAN+rVV10": "none", "optB88-vdW": "none", "RPBE": "none", "agreement": "No functional has one.", "rev-vdW-DF2, if every adsorbate crowds every other": "none", "rev-vdW-DF2, if the steps whose tops weren't found have no barrier": "none", "rev-vdW-DF2, if a metal atom can join or leave the film with one halogen, as at a kink": "none"}}